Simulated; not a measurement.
{"formula": "Ti3GaC2", "space_group": "P6_3/mmc", "property": "surface energy and work function", "of": {"face": "(1 0 -1 2)", "termination": "half a plane of Ga2C2, with Ti at 0.27 Å beneath it as cut"}, "method": {"name": "r²SCAN on a slab", "program": "dft", "known_error": "In our r²SCAN tests, work functions were 0.2 eV too low on average and up to 0.7 (37 faces of 16 crystals), and five elements' mean surface energies within 21% of measurement; compounds' are untested."}, "notes": ["The surface stress is rough: in our test on one face of a metal, it went from 0.8 to 1.9 N/m with the mesh and the thickness.", "The cut leaves half of one plane on each side, and a face that ends in a whole plane can have very different values.", "The cut breaks 30.8 Ti–Ti (2.96 to 3.08 Å), 17.1 Ti–C (2.08 to 2.20 Å), 6.8 Ga–Ga (3.08 Å) and 6.8 Ti–Ga (2.83 Å) bonds per nm², for the two new faces together.", "The slab is bare and stoichiometric. A learned potential (PET-OMat) chose its cut and starting positions, from which r²SCAN relaxed it. A reconstruction may have been missed, and no other thickness was tried."], "values": {"surface_energy_J_per_m2": 2.59, "work_function_eV": 4.52, "tensile_surface_stress_averaged_over_directions_N_per_m": 0.6, "outer_atoms_move_out_from_slab_middle_A": {"Ga": -0.28, "C": -0.25}}, "structure": {"cell": {"a": 3.078, "c": 18.247}, "sites": [["Ti", "2a", 0, 0, 0], ["Ti", "4f", "1/3", "2/3", 0.1296], ["Ga", "2b", 0, 0, 0.25], ["C", "4f", "1/3", "2/3", 0.5709]], "relaxed_in": "r²SCAN", "starting_structure": "a calculated one from the Materials Cloud three-dimensional crystals database, as copied in the data set Massive Atomic Diversity", "slab": {"atoms": 60, "thickness_A": 12.8, "surface_cell": {"a": 3.08, "b": 19.01, "gamma": 90.0}}}, "ground_state": {"method": "r²SCAN", "program": "dft", "energy_above_hull_meV_per_atom": 0, "magnetic_order": "none"}, "run_times": {"this_property": ["The learned potential PET-OMat, screening and relaxations of candidate slabs, 4 runs: from 35 s (at most 112 atoms, 1 face) to 99 s (at most 112 atoms, 13 faces) on 16 vCPUs (AMD EPYC), summing to 4.1 min.", "r²SCAN relaxation in a fixed cell, 4 runs (cell with vacuum): from 22 s (12 atoms, 144 k-points, 4 steps) to 13 min (48 atoms, 24 k-points, 6 steps) on 16 vCPUs, summing to 33 min.", "r²SCAN single point, 4 runs (12 atoms): from 10 s (1,296 k-points) to 82 s (1,404 k-points) on 4 vCPUs (AMD EPYC), summing to 2.6 min.", "r²SCAN single point, 3 runs (54 k-points, cell with vacuum): from 69 s to 3.4 min (both of those: 48 atoms) on 16 vCPUs, summing to 6.8 min.", "Together these used 12 vCPU-hours.", "These runs were for 4 cuts of its faces together."]}}